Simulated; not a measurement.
{"formula": "BaAg7F12", "space_group": "Im-3", "property": "orbital make-up of the electronic states", "method": {"name": "r²SCAN, with Löwdin's projections of the states", "program": "our DFT code", "known_error": "In our tests on 61 crystals, our DFT code and VASP agreed within 0.05 eV on a centre and 1 point on a share nine times in ten, but another choice of orbitals often changes a share by 10 to 60% of itself, and typically moves a centre by 0.1 eV, or by 0.3 for an early metal's d and 0.7 for a metal's p."}, "notes": ["Our DFT code projects the states on free atoms' orbitals, made orthogonal by Löwdin's method, and our own script averages over energy, so counts and shares are approximate.", "A shell's centre is the mean energy of the middle 80% of its filled states, over all its element's atoms, and its marks are the means around their 10% and 90% points. Its count includes its share of the bonds, so a formally empty shell has one too.", "What a shell has below the lowest energy that is counted, as in the 2s bands of N, O and F, is left out, so its count can be short.", "Energies are from the Fermi level, and states are counted down to −12 eV, or −17 for Ba 5p. A shell may have gaps between its marks, so its centre is a mean and needn't be a level. Weight in a distant band can pull a mark far out, and the centre too.", "Densities of states are of both spins, and are converged to about 5%, except beside narrow peaks and in dips. Those at the Fermi level are averaged over about 0.1 eV, so beside a steep edge they take in its tail.", "The rest of the states lies in shells that aren't named, such as most elements' outer s, or in no orbital, as between the atoms. Most metals' empty p shells aren't projected on, so their neighbours' counts and shares take in part of that weight.", "The empty d shell of Ba is projected on for the shares, and not for the counts.", "The d shell of Ba is wide enough to take in part of the neighbours' states, so its weight at the Fermi level can be too high.", "These states are calculated without spin–orbit coupling, which would split Ba 5p.", "The remaining notes are on the crystal's structure and ground state.", "Without a U, r²SCAN can turn an insulating oxide or halide with moments into a metal.", "r²SCAN can give a metal moments that are too large, or that the real one lacks, and can choose the wrong order."], "caution": "The crystal's structure or ground state is in some doubt; see the notes after the results.", "structure": {"cell": {"a": 8.509}, "sites": [["Ag", "6b", 0, 0.5, 0.5], ["Ag", "8c", 0.25, 0.25, 0.25], ["Ba", "2a", 0, 0, 0], ["F", "24g", 0, 0.1708, 0.2899]], "relaxed_in": "r²SCAN", "starting_structure": "a calculated one from the Open Quantum Materials Database"}, "values": {"filled_shells": {"Ag 4d": {"electrons_per_atom": 9.7, "centre_eV": -2.05, "lower_mark_eV": -4.7, "upper_mark_eV": -0.7}, "Ba 5p": {"electrons_per_atom": 6.0, "centre_eV": -11.15, "lower_mark_eV": -11.2, "upper_mark_eV": -10.4}, "F 2p": {"electrons_per_atom": 5.7, "centre_eV": -4.13, "lower_mark_eV": -5.4, "upper_mark_eV": -1.7}}, "states_at_the_fermi_level_per_eV_per_atom": 0.46, "mean_states_per_eV_per_atom_in_ranges_from_the_fermi_level": {"−1.5 to 0 eV": 0.77, "−0.3 to 0 eV": 0.68, "0 to 0.3 eV": 0.3, "0 to 1.5 eV": 0.1}, "shares_at_the_fermi_level_percent": {"Ag 4d": 66, "F 2p": 33, "the rest": 2}, "states_at_the_fermi_level_per_eV_per_atom_of_its_element": {"Ag 4d": 0.86, "Ba 5d": 0.013, "F 2p": 0.25}}, "ground_state": {"method": "r²SCAN", "program": "our DFT code", "energy_above_hull_meV_per_atom": 22, "magnetic_order": "ferromagnetic"}, "notes_on_the_results": {"notes": ["Within 1.5 eV of the Fermi level the density of states, per eV and atom and averaged over about 0.1 eV, is highest (1.45) at −1.40 eV. It stays above half of that from −2.48 to −1.23 eV, which reaches beyond those 1.5 eV. Within 1.5 eV of the Fermi level it is lowest (0.000) at +1.20 eV.", "The remaining notes are on the crystal's structure and ground state.", "The Ag ions lie on a symmetry axis and, by a rough count from the net moment, may have their d level partly filled. Uniform strains that split it led to no clearly lower state, but no run started from a Jahn–Teller distortion that alternates from ion to ion. So r²SCAN could have missed a gap that needs such a distortion, or an order of the orbitals or charges.", "The ground state's Fermi level lies about 0.6 eV below a gap of about 1.2 eV, with 3 holes between them for every 20 atoms."]}, "run_times": {"this_property": ["Our DFT code, r²SCAN single point with density of states, 2 runs (20 atoms, 6×6×6 k-mesh, 11×11×11 k-mesh for the density of states, spin-polarised): 48 to 52 s each on 16 vCPUs (AMD EPYC).", "Of these, the runs added for the analysis of the shells (methods run: r²SCAN) used 14 vCPU-minutes.", "Of these, the runs added for the analysis of the Fermi level (methods run: r²SCAN) used 13 vCPU-minutes.", "A calculation may also rest on runs that weren't added for it."]}}